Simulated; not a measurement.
{"formula": "BaPd(SeO3)2", "space_group": "C2/c", "property": "electric field gradients and quadrupole couplings", "method": {"name": "r²SCAN", "program": "dft", "known_error": "In our tests on 74 crystals, 83 quadrupole couplings of various elements lay typically 10% from the measured ones, and within 25% four times in five, though small ones can be far off."}, "notes": ["The gradients are for atoms at rest. Vzz is the tensor's principal value of largest size. A coupling is the size of eQVzz/h, for the isotope's tabulated quadrupole moment Q (Stone, IAEA, INDC(NDS)-0833, 2021). A site's number counts its element's sites in the structure's order.", "The remaining notes are on the crystal's structure and ground state.", "In our tests on compounds of Rh, Ir, Pd, Pt or Au with oxygen or a halogen, the gap in r²SCAN was typically 30 to 50% narrower than HSE06's, which may itself be too wide."], "caution": "Some of these results are doubtful; see the notes after them.", "structure": {"cell": {"a": 8.336, "b": 5.212, "c": 15.931, "beta": 91.34}, "sites": [["Ba", "4e", 0, 0.0342, 0.25], ["Pd", "4a", 0, 0, 0], ["Se", "8f", 0.1372, 0.4904, 0.0913], ["O", "8f", 0.0426, 0.2169, 0.6023], ["O", "8f", 0.0319, 0.2949, 0.4191], ["O", "8f", 0.1876, 0.441, 0.1924]], "relaxed_in": "r²SCAN", "starting_structure": "a calculated one from the Materials Project"}, "values": {"sites": {"Ba": {"Vzz_1e21_V_per_m2": 5.04, "asymmetry": 0.63, "isotope": "137Ba", "quadrupole_coupling_size_MHz": 28.8, "highest_NQR_line_MHz": 15.3}, "Pd": {"Vzz_1e21_V_per_m2": null}, "Se": {"Vzz_1e21_V_per_m2": -34.1, "asymmetry": 0.12}, "O1": {"Vzz_1e21_V_per_m2": 12.8, "asymmetry": 0.71, "Vzz_axis": "towards a neighbouring Se", "isotope": "17O", "quadrupole_coupling_size_MHz": 7.91, "highest_NQR_line_MHz": 2.19}, "O2": {"Vzz_1e21_V_per_m2": 12.2, "asymmetry": 0.84, "Vzz_axis": "at 12° to its shortest bond (to Se)", "isotope": "17O", "quadrupole_coupling_size_MHz": 7.53, "highest_NQR_line_MHz": 2.04}, "O3": {"Vzz_1e21_V_per_m2": 14.0, "asymmetry": 0.11, "Vzz_axis": "towards a neighbouring Se", "isotope": "17O", "quadrupole_coupling_size_MHz": 8.69, "highest_NQR_line_MHz": 2.6}}}, "ground_state": {"method": "r²SCAN", "program": "dft", "energy_above_hull_meV_per_atom": 0, "magnetic_order": "none"}, "notes_on_the_results": {"notes": ["In 10²¹ V/m², Vzz comes out as −16.4 (asymmetry 0.15) at Pd. That isn't given as a value, since it's what is left of large parts that cancel, on which our codes have disagreed.", "By Löwdin's projections, O1's p orbital along the axis of Vzz holds 1.41 electrons, and the two across it 1.76 each on average; O2's p orbital along the axis of Vzz holds 1.41 electrons, and the two across it 1.76 each on average; O3's p orbital along the axis of Vzz holds 1.39 electrons, and the two across it 1.78 each on average. These counts move charge from anions to cations, so they compare only between sites with like neighbours, and to about 0.03 electron. They can explain a change of tens of percent in a gradient, but no smaller one.", "Where the asymmetry is near 1, Vzz's sign and axis say little."]}, "run_times": {"this_property": ["r²SCAN single point with electric field gradients (20 atoms, 120 k-points): 7 s on 16 vCPUs (AMD EPYC).", "r²SCAN single point (20 atoms, 120 k-points): 12 s on 16 vCPUs (AMD EPYC).", "Together these used 5.1 vCPU-minutes."]}}